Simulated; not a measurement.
{"formula": "Zr2FeGe2", "space_group": "C2/m", "property": "magnetic ground state among collinear orders", "method": {"name": "r²SCAN", "program": "dft", "known_error": "On metals of V to Ni other than oxides and halides in our tests, it told rightly whether a magnet has a net moment or is an antiferromagnet in 82 of 96, made strong magnets' net moments 14% too large on average, and gave moments to 13 of 22 that have no magnetic order. Its competing phases and elements may have used any of our builds. Put on one zero, their energies agreed within 0.13 meV per atom in nine of ten, but about one magnetic run in fifty ended in another state."}, "notes": ["The moments are spins alone, and a site's is that within a sphere whose radius is about 0.4 of its atom's shortest bond.", "A label such as Zr1 counts that element's sites, in the structure's order.", "r²SCAN puts the magnetic metals Cr, Fe and Co too low in energy beside many of their compounds, so one that has been made can seem unstable, most of all where that element is among its competing phases.", "Plain r²SCAN's moments in the antiferromagnetic metals that we tested were about right where the measured ones are large, but 1 to 2 μB too high where those are about 2 μB or less. Plain r²SCAN also gives moments, small or large, to many metals that have no magnetic order."], "caution": "Some of these results are doubtful; see the notes after them.", "structure": {"cell": {"a": 10.131, "b": 3.964, "c": 9.761, "beta": 118.18}, "sites": [["Zr", "4i", 0.0045, 0, 0.328], ["Zr", "4i", 0.1875, 0, 0.1012], ["Fe", "4i", 0.286, 0, 0.6345], ["Ge", "4i", 0.3535, 0, 0.4242], ["Ge", "4i", 0.479, 0, 0.1204]], "relaxed_in": "r²SCAN", "starting_structure": "a calculated one, made by putting other elements into a structure from the Materials Project or the Crystallography Open Database and relaxing it with the learned potential PET-OMat"}, "values": {"magnetic_order": "antiferromagnetic", "kind_of_order_is_decided_in_this_method": true, "net_moment_μB_per_formula_unit": 0.0, "site_moments_μB": {"Zr1": [0.05, -0.05], "Fe": [2.23, -2.23]}, "list_of_orders": [{"order": "the ground state's order (spins opposed in half of the Fe–Fe pairs at 3.11 Å, all at 5.29 Å, none at 6.09 Å, half at 6.30 Å and none at 6.34 Å)", "energy_meV_per_magnetic_atom": -16.9}, {"order": "spins opposed in half of the Fe–Fe pairs at 3.11 Å, none at 5.29 Å, all at 6.09 Å, half at 6.30 Å and none at 6.34 Å", "energy_meV_per_magnetic_atom": -13.8}, {"order": "spins opposed in half of the Fe–Fe pairs at 3.11 Å, none at 5.29 Å, none at 6.09 Å, half at 6.30 Å and none at 6.34 Å", "energy_meV_per_magnetic_atom": -11.2}, {"order": "parallel spins", "energy_meV_per_magnetic_atom": 0}, {"order": "spins opposed in all of the Fe–Fe pairs at 3.11 Å, all at 5.29 Å, all at 6.09 Å, all at 6.30 Å and none at 6.34 Å", "energy_meV_per_magnetic_atom": 35}]}, "ground_state": {"method": "r²SCAN", "program": "dft", "energy_above_hull_meV_per_atom": 37}, "notes_on_the_results": {"notes": ["By their coarse meshes of k-points, the list's energies can be several meV off.", "Spins are opposed in half of the Fe–Fe pairs at 3.09 Å and in all at 3.96 Å. The spins form (110) layers 1.6 to 2.1 Å apart, two up and two down.", "This is the lowest state found from 14 collinear starts. The list's distances and energies, per Fe, are from rougher runs with fewer k-points, on the structure relaxed from parallel spins. With the two compared states relaxed and with the full k-points, this state lies 50 meV per Fe below parallel spins. The list leaves out further states, from +0.6 up.", "By our own fit to the orders' energies, the couplings compete. So a non-collinear order, which this search leaves out, may be lower.", "This order ends lower than in the list, after a relaxation that strains the crystal by up to 2.3% and shifts atoms by up to 0.07 Å."]}}